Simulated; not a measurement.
{"formula": "Cu(NH3)2CO3", "space_group": "P2_1/c", "property": "refractive index and optical absorption", "method": {"name": "r²SCAN+rVV10 by independent particles, moved to HSE06's gap, without excitons, local fields, phonons or spin–orbit coupling", "program": "dft", "known_error": "We have no test on magnets, and in our tests on 54 other crystals with direct gaps over 1.2 eV, it missed the refractive index measured below the gap by 3% on average."}, "notes": ["The onsets share the error of HSE06's gap. In our tests on nine magnetic oxides of copper, HSE06's gap was always wider than the measured one, by 1.4 eV on average.", "Coordinates of k are in the reciprocal axes of the conventional cell.", "The remaining notes are on the crystal's structure and ground state.", "r²SCAN binds monovalent Cu in oxides too weakly against divalent Cu and the metal, by about 0.1 eV for each Cu atom in our test against measurement. So it makes Cu₂O unstable against CuO and Cu, though the real one is stable.", "Without a U, the gap in r²SCAN+rVV10 of a compound with moments on an open d shell can be several times too narrow.", "r²SCAN+rVV10 can choose the wrong magnetic order, or give one to a crystal that really has none."], "caution": "Some of these results are doubtful; see the notes after them.", "values": {"refractive_index_at_long_wavelengths": 1.65, "electronic_permittivity": 2.74, "refractive_index_at_589_nm": 1.68, "refractive_index_at_589_nm_by_polarisation": {"at 40° from c": 1.56, "at 33° from a": 1.72, "along b": 1.74}, "birefringence_at_long_wavelengths": 0.164, "birefringence_at_589_nm": 0.182, "abbe_number": 37, "onset_of_direct_absorption_at_1_per_μm_eV": 3.89, "onset_above_band_gap_eV": 0.0, "onset_of_direct_absorption_at_10_per_μm_eV": 4.98, "direct_absorption_at_589_nm_per_μm": 0, "efficiency_of_an_ideal_solar_cell_0.5_μm_thick_by_direct_absorption_percent": 0.1}, "structure": {"cell": {"a": 5.595, "b": 10.549, "c": 7.174, "beta": 96.79}, "sites": [["Cu", "4e", 0.1322, 0.0709, 0.187], ["C", "4e", 0.2692, 0.2541, 0.518], ["O", "4e", 0.0621, 0.2432, 0.0836], ["O", "4e", 0.351, 0.1562, 0.4477], ["O", "4e", 0.3853, 0.1388, 0.0345], ["N", "4e", 0.1843, 0.5388, 0.2209], ["N", "4e", 0.264, 0.6008, 0.7347], ["H", "4e", 0.1344, 0.6636, 0.763], ["H", "4e", 0.1802, 0.021, 0.6084], ["H", "4e", 0.2909, 0.0052, 0.8271], ["H", "4e", 0.2754, 0.618, 0.1892], ["H", "4e", 0.3478, 0.6332, 0.6248], ["H", "4e", 0.3902, 0.6014, 0.8503]], "relaxed_in": "r²SCAN+rVV10", "starting_structure": "a calculated one from the Materials Project"}, "ground_state": {"method": "r²SCAN+rVV10", "program": "dft", "energy_above_hull_meV_per_atom": 44, "magnetic_order": "antiferromagnetic"}, "notes_on_the_results": {"notes": ["Every transition is moved up by 2.19 eV, which makes the least direct gap 3.89 eV, as in HSE06. That is also its band gap.", "The transition across r²SCAN+rVV10's least direct gap, at a point near k = (0.04, 0, 0.3), is forbidden or nearly so: its Kane energy 2|p|²/m is under 0.01 eV. No transition at that point up to 3.0 eV higher has a mean Kane energy of 1 eV.", "The polarisations' onsets lie close together: their spread, from where one reaches 1 per μm to where all do, is 0.08 eV.", "Up to 11 eV, the mean ε₂, smoothed, has 6 peaks, of which the lowest in energy and the most prominent are 0.16 at 4.5 eV, 1.4 at 5.1 eV, 2.1 at 5.8 eV and 1.6 at 7.4 eV.", "The shift exceeds the gap that it corrects, so the strength of the absorption near the edge is uncertain. Where that absorption is strong, the index is uncertain too, even at long wavelengths. In a magnet one shift for all transitions is crude, and those within an ion's own shell, which colour many such crystals, are missing. Local fields would lower the index and the absorption most for light polarised perpendicular to its chains."]}, "run_times": {"this_property": ["HSE06 single point with band energies (52 atoms, 16 k-points, bands at 5 k-points, spin-polarised): 2.8 min on 16 vCPUs (AMD EPYC).", "r²SCAN+rVV10 single point with independent-particle optics, 2 runs (52 atoms, 108 k-points, spin-polarised): 2.4 min (1 k-point for the optics, 65 empty bands) and 21 min (112 empty bands) on 16 vCPUs (AMD EPYC).", "Together these used 7.1 vCPU-hours."]}}